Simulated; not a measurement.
{"formula": "CuClF4", "space_group": "P2/c", "property": "relaxed structure and formation energy", "method": {"name": "r²SCAN+rVV10", "program": "dft", "known_error": "On layered crystals in our tests, it missed measured formation enthalpies by 0.08 eV per atom and volumes by 1.9% on average; but in 131 F-rich crystals, r²SCAN+rVV10, mostly without a U, made every volume smaller than the measured one, by 6% on average. Its competing phases and elements may have used any of our builds. Put on one zero, their energies agreed within 0.13 meV per atom in nine of ten, but about one magnetic run in fifty ended in another state."}, "notes": ["DFT took every step of the relaxation. No distortion of lower symmetry was looked for, except any that an order of spins or orbitals brings, so the crystal may be unstable against one.", "The hull is built from a list of measured and predicted phases of these elements, in the same method. Most of those were relaxed by a learned potential and then loosely by DFT, which in a few left the potential's cell as it was.", "In our tests the cohesive energies of 22 transition metals missed by 0.4 eV per atom on average, and a compound carries its elements' errors in proportion.", "A label such as F1 counts that element's sites, in the structure's order.", "The formation energy is relative to fcc Cu, Cl₂ molecules and F₂ molecules.", "Our list of phases has no other structure of this formula, so none was compared.", "Its gap is called direct or indirect in the zone of the magnetic cell, which is twice as large as the crystal's primitive cell and folds its bands.", "Without a U, the gap in r²SCAN+rVV10 of a compound with moments on an open d shell can be several times too narrow.", "r²SCAN+rVV10 can choose the wrong magnetic order, or give one to a crystal that really has none."], "caution": "Some of these results are doubtful; see the notes after them.", "structure": {"cell": {"a": 6.152, "b": 5.967, "c": 5.025, "beta": 110.21}, "sites": [["Cu", "2e", 0, 0.1181, 0.25], ["Cl", "2f", 0.5, 0.3264, 0.25], ["F", "4g", 0.1795, 0.1029, 0.64], ["F", "4g", 0.1844, 0.3508, 0.1736]], "relaxed_in": "r²SCAN+rVV10", "before_relaxation": {"source": "a calculated one from the Alexandria database", "space_group": "P-1", "cell": {"a": 5.162, "b": 6.044, "c": 7.409, "alpha": 66.46, "beta": 85.43, "gamma": 78.08}, "sites": [["Cu", "2i", 0.2496, 0.0522, 0.3933], ["Cl", "2i", 0.2487, 0.6515, 0.1905], ["F", "2i", 0.1044, 0.7767, 0.5931], ["F", "2i", 0.1406, 0.9675, 0.1808], ["F", "2i", 0.3564, 0.3453, 0.1802], ["F", "2i", 0.3964, 0.1321, 0.5929]]}}, "values": {"formation_energy_eV_per_atom": -1.23, "energy_above_hull_meV_per_atom": 88, "cohesive_energy_eV_per_atom": 2.73, "band_gap_eV": 0.64, "gap_is_direct": false, "least_direct_gap_eV": 0.66, "density_g_per_cm3": 3.36, "volume_Å3_per_atom": 14.42, "magnetic_order": "antiferromagnetic", "kind_of_order_is_decided_in_this_method": true, "net_moment_μB_per_formula_unit": 0.0, "dimensions_of_bonding": 2, "is_polar": false, "nearest_neighbours_Å": {"Cl–F": 1.85, "Cu–F": 1.89}, "neighbours": {"Cu": "6 F (2 at 1.89, 2 at 1.91 and 2 at 1.92 Å) [CuF₆ octahedron, angles 82 to 94°]", "Cl": "2 F at 1.85 Å (171° apart)", "F1": "2 Cu at 1.89 and 1.92 Å (98° apart)", "F2": "1 Cl at 1.85 Å and 1 Cu at 1.91 Å (Cl–F–Cu 124°)"}, "shortest_distances_of_other_pairs_Å": {"Cu–Cu": 2.88}, "lowest_mixture_of_other_formulas": [{"formula": "CuF3", "space_group": "R-3c", "share_of_atoms": 0.667, "formation_energy_eV_per_atom": -1.698, "structure_is_from": "our own calculations"}, {"formula": "ClF3", "space_group": "Pnma", "share_of_atoms": 0.222, "formation_energy_eV_per_atom": -0.734, "structure_is_from": "the Materials Project"}, {"formula": "Cl2", "space_group": "Cmce", "share_of_atoms": 0.111, "formation_energy_eV_per_atom": -0.207, "structure_is_from": "the Materials Project"}], "energy_above_that_mixture_meV_per_atom": 88}, "notes_on_the_results": {"notes": ["The crystal's relaxation began in space group P-1 with 12 atoms in the primitive cell, and ended within 0.03 Å of the higher symmetry of space group P2/c.", "Through its 6 F, Cu shares edges with 2 Cu. That count leaves out Cl.", "The strongest bonds, judged by their lengths, form layers, and the shortest contact between those is F–F at 2.94 Å.", "Started from a learned potential's guess instead, DFT relaxes the crystal into another form, which isn't clearly lower."]}, "run_times": {"relaxation_and_ground_state": ["The learned potential PET-MAD, first guess at the structure, which DFT may not use (12 atoms): 13 s on 4 vCPUs (AMD EPYC).", "r²SCAN+rVV10 single point, 38 runs: from 4 s (12 atoms, 48 k-points, spin-polarised) to 87 s (24 atoms, 144 k-points, spin-polarised) on 16 vCPUs, summing to 11 min.", "r²SCAN+rVV10 relaxation, 21 runs: from 12 s (12 atoms, 120 k-points, 2 steps) to 5.4 min (24 atoms, 72 k-points, spin-polarised, 20 steps) on 16 vCPUs (Intel Xeon), summing to 20 min.", "r²SCAN+rVV10 single point with band energies, 2 runs (24 atoms, 120 k-points, spin-polarised): 64 s (bands at 99 k-points) and 77 s (bands at 228 k-points) on 16 vCPUs (Intel Xeon).", "Together these used 9.1 vCPU-hours."]}}